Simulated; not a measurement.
{"formula": "MnAu5Bi", "space_group": "P4/mmm", "property": "Bader charges", "method": {"name": "r²SCAN, with Bader's analysis of the density", "program": "our DFT code", "known_error": "In our tests on over 100 crystals, our DFT code's and VASP's mean charges of an element differed by 0.01 e in the median, and by about 0.3 e at most, in perchlorates, where our DFT code's match a calculation with all the electrons."}, "notes": ["A Bader charge is not an oxidation state: in a salt it's usually smaller, and in an alloy it also counts how the atoms share the space.", "Our own script averages the atoms' charges, and gives any maximum of the density on a bond between two like atoms of a non-metal or metalloid to those atoms.", "Electrons between the atoms, as in an electride, count as an atom's unless the density has a maximum there.", "The values leave out spin–orbit coupling.", "The remaining notes are on the crystal's structure and ground state.", "r²SCAN can give a metal moments that are too large, or that the real one lacks, and can choose the wrong order."], "values": {"mean_charges_e": {"Mn": 1.1, "Au": -0.34, "Bi": 0.62}, "mean_basin_volumes_Å3": {"Mn": 11.0, "Au": 20.7, "Bi": 26.8}}, "structure": {"cell": {"a": 4.025, "c": 8.711}, "sites": [["Mn", "1a", 0, 0, 0], ["Au", "1c", 0.5, 0.5, 0], ["Au", "4i", 0, 0.5, 0.2378], ["Bi", "1d", 0.5, 0.5, 0.5]], "relaxed_in": "r²SCAN", "starting_structure": "a calculated one from the Alexandria database"}, "ground_state": {"method": "r²SCAN", "program": "our DFT code", "energy_above_hull_meV_per_atom": 77, "magnetic_order": "antiferromagnetic"}, "run_times": {"this_property": ["Our DFT code, r²SCAN single point with Bader charges (14 atoms, 288 k-points, spin-polarised): 37 s on 16 vCPUs (AMD EPYC)."]}}